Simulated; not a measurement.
{"formula": "Ag3Ga2Al6", "space_group": "R-3m", "property": "Bader charges", "method": {"name": "r²SCAN, with Bader's analysis of the density", "program": "our DFT code", "known_error": "In our tests on over 100 crystals, our DFT code's and VASP's mean charges of an element differed by 0.01 e in the median, and by about 0.3 e at most, in perchlorates, where our DFT code's match a calculation with all the electrons."}, "notes": ["Sites are numbered by element in the order of the structure's list, and are given only where an element's atoms differ by 0.05 e or more.", "A Bader charge is not an oxidation state: in a salt it's usually smaller, and in an alloy it also counts how the atoms share the space.", "Our own script averages the atoms' charges, and gives any maximum of the density on a bond between two like atoms of a non-metal or metalloid to those atoms.", "Electrons between the atoms, as in an electride, count as an atom's unless the density has a maximum there."], "values": {"mean_charges_e": {"Ag": -0.72, "Ga": -0.6, "Al": 0.56}, "charges_of_unlike_sites_e": {"Al1": 0.66, "Al2": 0.3, "Al3": 0.73}, "mean_basin_volumes_Å3": {"Ag": 19.8, "Ga": 19.2, "Al": 13.8}}, "structure": {"cell": {"a": 2.922, "c": 73.347}, "sites": [["Ag", "3a", 0, 0, 0], ["Ag", "6c", 0, 0, 0.2727], ["Ga", "6c", 0, 0, 0.4543], ["Al", "6c", 0, 0, 0.0907], ["Al", "6c", 0, 0, 0.1819], ["Al", "6c", 0, 0, 0.3636]], "relaxed_in": "r²SCAN", "starting_structure": "a calculated one from the Alexandria database"}, "ground_state": {"method": "r²SCAN", "program": "our DFT code", "energy_above_hull_meV_per_atom": 48, "magnetic_order": "none"}, "run_times": {"this_property": ["Our DFT code, r²SCAN single point with Bader charges (11 atoms, 625 k-points): 34 s on 4 vCPUs (AMD EPYC)."]}}